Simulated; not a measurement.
{"formula": "MoAlGe", "space_group": "P3_212", "property": "Bader charges", "method": {"name": "r²SCAN, with Bader's analysis of the density", "program": "our DFT code", "known_error": "In our tests on over 100 crystals, our DFT code's and VASP's mean charges of an element differed by 0.01 e in the median, and by about 0.3 e at most, in perchlorates, where our DFT code's match a calculation with all the electrons."}, "notes": ["A Bader charge is not an oxidation state: in a salt it's usually smaller, and in an alloy it also counts how the atoms share the space.", "Our own script averages the atoms' charges, and gives any maximum of the density on a bond between two like atoms of a non-metal or metalloid to those atoms.", "Electrons between the atoms, as in an electride, count as an atom's unless the density has a maximum there."], "structure": {"cell": {"a": 4.818, "c": 6.677}, "sites": [["Mo", "3a", 0.1637, 0.8363, "2/3"], ["Al", "3a", 0.5007, 0.4993, "2/3"], ["Ge", "3a", 0.8296, 0.1704, "2/3"]], "relaxed_in": "r²SCAN", "starting_structure": "a calculated one from the Materials Project"}, "values": {"mean_charges_e": {"Mo": -0.59, "Al": 1.52, "Ge": -0.93}, "mean_basin_volumes_Å3": {"Mo": 19.2, "Al": 7.6, "Ge": 18.0}}, "ground_state": {"method": "r²SCAN", "program": "our DFT code", "energy_above_hull_meV_per_atom": 0, "magnetic_order": "none"}, "run_times": {"this_property": ["Our DFT code, r²SCAN single point with Bader charges (9 atoms, 648 k-points): 46 s on 4 vCPUs (AMD EPYC)."]}}